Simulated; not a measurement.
{"formula": "TiNbC", "space_group": "P3m1", "property": "optical response and colour of a metal", "method": {"name": "r²SCAN", "program": "dft", "known_error": "In our tests on 21 metals, its reflectance near 633 nm missed the measured one by 4 percentage points in the median, but by 19 to 28 in copper, TiN and AuAl₂, and in an earlier test by 38 in VN."}, "notes": ["The spectrum is that of independent particles, without local fields or spin–orbit coupling. The free electrons' damping isn't calculated, but taken as 0.1 eV. The transitions between bands are smeared by 0.1 eV, and their lifetimes, which would smooth peaks and dips, are left out.", "A reflectance is a flat surface's at normal incidence, and the colour is that of its mirror reflection in daylight. They and ε are means over polarisations. The film is free-standing and has that mean ε, and the sunlight is AM1.5G. The sphere is far smaller than the wavelength, and a value for a range is a mean over photon energy. The dip is the lowest clear local minimum from 390 to 750 nm, and its place is only rough.", "These are the figures of the magnetic order that is given, and can change much with that order. The plasma energy and colour can be far off if the moments are false.", "The lowest plasmon is taken as the first energy at which ε₁ rises through zero with an ε₂ under 2, or under 5 if that zero is sharp. The strongest peak of energy loss can lie far higher. Over 8 eV ε₁ often grazes zero, so the plasmon can be many eV wide, and another zero could have counted. Its energy hasn't been tested against measurement."], "caution": "The crystal's structure or ground state is in some doubt; see the notes after the results.", "values": {"unscreened_plasma_energy_of_free_electrons_eV": 3.09, "least_unscreened_plasma_energy_over_polarisations_eV": 3.04, "polarisation_of_plasmon_and_onset": "none, as they are those of the mean ε", "lowest_plasmon_eV": 18.47, "interband_onset_eV": null, "reflectance_percent": {"450 nm": 45, "550 nm": 49, "633 nm": 52, "650 nm": 52}, "permittivity_at_633_nm": {"ε1": 5.6, "ε2": 22}, "dip_in_reflectance": {"wavelength_nm": 430, "reflectance_percent": 43}, "interband_ε2": {"0.5 eV": 38, "0.75 eV": 38, "1 eV": 34, "1.25 eV": 28, "1.5 eV": 21, "2 eV": 21, "3 eV": 15, "5 eV": 11}, "colour_CIELAB": {"L*": 76, "a*": 0, "b*": 5, "C*": 5}, "sunlight_absorbed_by_an_opaque_piece_percent": 48, "daylight_through_a_10_nm_film_percent": 23, "width_of_hyperbolic_range_eV": 0.0, "absorption_of_a_small_sphere_in_water_um2_per_um3": {"400 to 700 nm": 12, "700 to 1350 nm": 4.8}, "mean_interband_ε2_from_800_to_2500_nm": 32}, "structure": {"cell": {"a": 3.086, "c": 4.945}, "sites": [["Ti", "1a", 0, 0, 0], ["Nb", "1b", "1/3", "2/3", 0.4928], ["C", "1c", "2/3", "1/3", 0.2359]], "relaxed_in": "r²SCAN", "starting_structure": "a calculated one from the Alexandria database"}, "ground_state": {"method": "r²SCAN", "program": "dft", "energy_above_hull_meV_per_atom": 69, "magnetic_order": "ferromagnetic"}, "notes_on_the_results": {"notes": ["The free electrons' plasma energy is 3.09 eV (3.1 across c and 3.0 along c). The mean ε₁ first rises through zero at 0.37 eV, but with an ε₂ of 36 that is too damped to count as a plasmon. The lowest zero that is sharp, or has little loss, is the plasmon at 18.47 eV.", "Up to 8 eV, the mean ε₂ of the transitions between bands has a local peak of 39 at 0.6 eV. It is already over 1 at 0.3 eV, the lowest energy that is looked at, so no onset is given. A clear window, in which it stays under 1 just above the plasmon, is looked for only where the plasmon lies under 5 eV.", "At 633 nm, depending on the polarisation, it reflects 53% across c and 49% along c, a contrast of 4 points.", "The absorption of a small sphere of it in water has no strong, clear peak between 0.5 and 5 eV, but rises to 49 μm² per μm³ by 5 eV. The sphere's plasmon needs ε₁ near −3.5 and a small ε₂.", "From 3.99 eV to 4.45 eV, ε₁ is negative for one polarisation and positive for another, and that is the widest of several such stretches. But to count as hyperbolic it has to be larger in size than ε₂ in both, and no such range is 0.05 eV wide. Within that stretch it comes nearest at 4.24 eV, where ε is −1.6 + 13i across c and 3.2 + 16i along c.", "The remaining notes are on the crystal's structure and ground state.", "DFT often gives a metal weak moments that the real one lacks, so this one's may not be real."]}, "run_times": {"this_property": ["r²SCAN single point with independent-particle optics (3 atoms, 6,561 k-points, 24 empty bands, spin-polarised): 9.4 min on 4 vCPUs (AMD EPYC)."]}}